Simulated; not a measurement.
{"formula": "Zn4(P2S6)3", "space_group": "C2/m", "property": "refractive index and optical absorption", "method": {"name": "r²SCAN+rVV10 by independent particles, moved to HSE06's gap, without excitons, local fields, phonons or spin–orbit coupling", "program": "dft", "known_error": "In our tests on 54 crystals with direct gaps over 1.2 eV, it missed the refractive index measured below the gap by 3% on average, while Abbe numbers were about a quarter too high, and absorption near the edge was often only half the measured."}, "notes": ["Local fields would lower the index and the absorption most for light polarised perpendicular to its layers. In our tests on four layered semiconductors, that index less the one within the layers was 0.2 to 0.6 too high, so a large birefringence may be half the real one, and a small one many times too small or of the wrong sign.", "The onsets share the error of HSE06's gap. In our tests on 150 semiconductors to which it gave 1 to 4 eV, HSE06 missed the measured gap by 0.3 eV on average, and was up to about 1 eV too narrow in ionic ones.", "Coordinates of k are in the reciprocal axes of the conventional cell.", "The remaining notes are on the crystal's structure and ground state.", "The gap in r²SCAN+rVV10 is typically 20 to 30% too narrow, by our tests."], "values": {"refractive_index_at_long_wavelengths": 2.29, "electronic_permittivity": 5.24, "refractive_index_at_589_nm": 2.39, "refractive_index_at_589_nm_by_polarisation": {"at 37° from c": 2.27, "at 32° from a": 2.42, "along b": 2.47}, "birefringence_at_long_wavelengths": 0.163, "birefringence_at_589_nm": 0.199, "abbe_number": 17, "onset_of_direct_absorption_at_1_per_μm_eV": 3.17, "onset_above_band_gap_eV": 0.4, "onset_of_direct_absorption_at_10_per_μm_eV": 3.97, "direct_absorption_at_589_nm_per_μm": 0, "efficiency_of_an_ideal_solar_cell_0.5_μm_thick_by_direct_absorption_percent": 3.0}, "structure": {"cell": {"a": 18.169, "b": 10.608, "c": 6.531, "beta": 95.74}, "sites": [["Zn", "8j", 0.1255, 0.1738, 0.1751], ["P", "4i", 0.0241, 0, 0.8495], ["P", "4i", 0.2805, 0, 0.1228], ["P", "4i", 0.3751, 0, 0.7923], ["S", "4i", 0.0733, 0, 0.3441], ["S", "4i", 0.2583, 0, 0.7954], ["S", "4i", 0.3966, 0, 0.119], ["S", "8j", 0.0804, 0.1621, 0.829], ["S", "8j", 0.0842, 0.3498, 0.3419], ["S", "8j", 0.2474, 0.3383, 0.7469]], "relaxed_in": "r²SCAN+rVV10", "starting_structure": "a measured one from the Crystallography Open Database"}, "ground_state": {"method": "r²SCAN+rVV10", "program": "dft", "energy_above_hull_meV_per_atom": 0, "magnetic_order": "none"}, "notes_on_the_results": {"notes": ["Every transition is moved up by 0.81 eV, which makes the least direct gap 2.82 eV, as in HSE06. The band gap in HSE06 is 2.77 eV, and without phonons nothing is absorbed between the two.", "The transition across r²SCAN+rVV10's least direct gap, at a point near k = (0.18, 0, 0.04), is forbidden or nearly so: its Kane energy 2|p|²/m is under 0.01 eV. The first transition at that point whose mean Kane energy is 1 eV or more lies 1.19 eV higher.", "Direct absorption that is under 1 per μm, but can still matter in a thick piece, begins at the least direct gap of 2.82 eV.", "Some polarisation reaches 1 per μm at 3.12 eV, and at 3.49 eV all of them do, a spread of 0.36 eV. The first polarisation lies along b and the last at 17° from a, 90° apart.", "Up to 10 eV, the mean ε₂, smoothed, has peaks of 7.5 at 6.1 eV, 7.2 at 7.0 eV and 7.6 at 8.5 eV.", "Sunlight (AM1.5G) offers 3.3 mA/cm² above the band gap of 2.77 eV, of which a film 500 nm thick on a mirror, with no reflection at its front, absorbs 1.3 by direct transitions. With only the radiative loss of a perfect absorber with that gap, a film's efficiency would be 3.0%."]}, "run_times": {"this_property": ["HSE06 single point with band energies (28 atoms, 30 k-points, bands at 2 k-points): 42 s on 32 vCPUs (AMD EPYC).", "r²SCAN+rVV10 single point with independent-particle optics, 2 runs (28 atoms, 30 k-points): 26 s (1 k-point for the optics, 47 empty bands) and 2.7 min (117 empty bands) on 16 vCPUs (AMD EPYC).", "Together these used 73 vCPU-minutes."]}}